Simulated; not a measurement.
{"formula": "LaCu3Cr4O12", "space_group": "Im-3", "property": "effective masses", "method": {"name": "r²SCAN+U without spin–orbit coupling or phonons, as the bare bands' conductivity masses, averaged over each edge's carriers at 300 K", "program": "The DFT code and BoltzTraP2 26.3.1"}, "notes": ["The distance to the next band is the least at one k-point, among the states within 0.1 eV of the edge.", "The moments are held in their order, which a real crystal may have lost at 300 K. Another order, even of nearly the same energy, can halve or double a heavy mass.", "These masses can depend strongly on the U, and with the same U two codes differed by a quarter in one of our tests. Real carriers in such a crystal may hop as small polarons, which are left out.", "The remaining notes are on the crystal's structure and ground state.", "In our tests on oxides, the gap in r²SCAN with a U missed measured ones by 0.5 eV on average, and was about as often too wide as too narrow.", "r²SCAN+U can choose the wrong magnetic order, or give one to a crystal that really has none."], "caution": "Some of these results are doubtful; see the notes after them.", "structure": {"cell": {"a": 7.319}, "sites": [["La", "2a", 0, 0, 0], ["Cu", "6b", 0, 0.5, 0.5], ["Cr", "8c", 0.25, 0.25, 0.25], ["O", "24g", 0, 0.1731, 0.3109]], "relaxed_in": "r²SCAN+U (U = 1 eV on Cr)", "starting_structure": "a calculated one from the Open Quantum Materials Database"}, "values": {"electron_mass_mₑ": 4.2, "electron_density_of_states_mass_mₑ": 6.5, "effective_density_of_conduction_states_at_300_K_per_cm3": 4.2e+20, "distance_to_the_next_conduction_band_of_its_spin_eV": 0.0, "hole_mass_mₑ": 3.2, "hole_density_of_states_mass_mₑ": 5.9, "effective_density_of_valence_states_at_300_K_per_cm3": 3.6e+20, "distance_to_the_next_valence_band_of_its_spin_eV": 0.0}, "ground_state": {"method": "r²SCAN+U", "program": "dft", "energy_above_hull_meV_per_atom": 0, "magnetic_order": "antiferromagnetic"}, "notes_on_the_results": {"notes": ["Three bands of one spin meet at the conduction bottom.", "Three bands of one spin meet at the valence top.", "The gap of these bands, 0.65 eV, is well under HSE06's, 1.71, but HSE06 can overstate the gaps of such compounds, so either may be the nearer.", "The magnetic cell is twice as large as the crystal's primitive cell. That folds the bands, so the next band can be the same one, brought from another wavevector."], "on_the_method": {"known_error": "We have no test on magnets or on bands as narrow as its electrons' and holes', whose masses depend strongly on the functional and the U, and whose real carriers often hop as small polarons."}}, "run_times": {"this_property": ["r²SCAN+U single point with band energies, 7 runs (40 atoms, 5×5×5 k-mesh, spin-polarised): from 25 s (bands at 15 k-points) to 1.7 min (bands at 160 k-points) on 16 vCPUs (AMD EPYC), summing to 9.2 min.", "BoltzTraP2, band interpolation and Boltzmann transport (40 atoms, 28 bands, 129 irreducible k-points): 7 s on 4 vCPUs (AMD EPYC).", "Together these used 2.5 vCPU-hours."]}}